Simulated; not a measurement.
{"formula": "VSiO3", "space_group": "C2/c", "property": "surface energy and band edges", "of": {"face": "(0 1 0)", "termination": "VO2, with VSi2O2 at 1.24 Å beneath it as cut"}, "method": {"name": "r²SCAN+U (U = 1 eV on V) on a slab, with HSE06 for the band edges that are marked so", "program": "dft", "known_error": "Magnets with a gap are untested, and on ten faces of other crystals ionisation energies were on average 0.8 eV too low in r²SCAN and 0.4 eV off in HSE06, and up to 1.7 and 1.1 too low. No slab in those tests had a U."}, "notes": ["The slab was started in the crystal's magnetic order, and no other was tried at the face.", "The band edges are the crystal's own, and leave out the face's states in the gap.", "The moments are sizes, for each element's outermost atoms, however deep those lie. Each is within a sphere whose radius is about 0.4 of its atom's shortest bond, so a change in that bond at the face changes the value by that alone.", "The cut breaks 17.1 V–O (2.09 to 2.15 Å) bonds per nm², for the two new faces together.", "With a U, the d or f electrons at a face may have several states, and no other was sought.", "The slab is bare and stoichiometric. A learned potential (PET-OMat) chose its cut and starting positions, from which r²SCAN+U relaxed it, with its middle held. A reconstruction may have been missed.", "The remaining notes are on the crystal's structure and ground state.", "In our tests on oxides, the gap in r²SCAN with a U missed measured ones by 0.5 eV on average, and was about as often too wide as too narrow.", "r²SCAN+U can choose the wrong magnetic order, or give one to a crystal that really has none."], "structure": {"cell": {"a": 9.578, "b": 8.985, "c": 4.973, "beta": 100.28}, "sites": [["V", "4e", 0, 0.0936, 0.25], ["V", "4e", 0, 0.7263, 0.25], ["Si", "8f", 0.2007, 0.4103, 0.2916], ["O", "8f", 0.1248, 0.2679, 0.1453], ["O", "8f", 0.1272, 0.0928, 0.6483], ["O", "8f", 0.1475, 0.4434, 0.5891]], "relaxed_in": "r²SCAN+U (U = 1 eV on V)", "starting_structure": "a calculated one from the Materials Project", "slab": {"atoms": 100, "thickness_A": 22.5, "surface_cell": {"a": 4.97, "b": 9.58, "gamma": 79.7}}}, "values": {"surface_energy_J_per_m2": 1.35, "ionisation_energy_eV": 4.06, "electron_affinity_eV": 1.52, "ionisation_energy_hse06_eV": 4.63, "electron_affinity_hse06_eV": 1.2, "gap_at_face_eV": 1.41, "filled_surface_states_above_valence_top_eV": 0.19, "empty_surface_states_below_conduction_bottom_eV": 0.94, "tensile_surface_stress_averaged_over_directions_N_per_m": 0.9, "outer_atoms_move_out_from_slab_middle_A": {"V": -0.17, "O": -0.02}, "moment_within_spheres_of_topmost_atoms_μB": {"V": 2.25}, "their_moment_within_spheres_in_the_crystal_μB": {"V": 2.25}}, "ground_state": {"method": "r²SCAN+U", "program": "dft", "energy_above_hull_meV_per_atom": 19, "magnetic_order": "antiferromagnetic"}, "run_times": {"this_property": ["The learned potential PET-OMat, first guess at the structure, which DFT may not use (20 atoms): 7 s on 4 vCPUs (AMD EPYC).", "The learned potential PET-OMat, screening and relaxations of candidate slabs, 4 runs: from 75 s (at most 96 atoms, 1 face) to 10 min (at most 96 atoms, 12 faces) on 16 vCPUs (AMD EPYC), summing to 21 min.", "r²SCAN+U relaxation in a fixed cell, 6 runs (spin-polarised, cell with vacuum): from 52 s (40 atoms, 12 k-points, 5 steps) to 3.3 min (100 atoms, 16 k-points, 6 steps) on 16 vCPUs (AMD EPYC), summing to 8.7 min.", "r²SCAN+U single point, 12 runs (spin-polarised): from 15 s (20 atoms, 80 k-points) to 6.1 min (100 atoms, 25 k-points, cell with vacuum) on 16 vCPUs (AMD EPYC), summing to 16 min.", "r²SCAN+U single point with band energies, 3 runs (spin-polarised, cell with vacuum): from 2.6 min (60 atoms, 20 k-points, bands at 29 k-points) to 7.9 min (100 atoms, 25 k-points, bands at 20 k-points) on 16 vCPUs (AMD EPYC), summing to 14 min.", "r²SCAN+U single point with band energies (20 atoms, 45 k-points, bands at 1 k-point, spin-polarised): 27 s on 4 vCPUs (AMD EPYC).", "HSE06 single point with band energies (20 atoms, 45 k-points, bands at 2 k-points, spin-polarised): 66 s on 16 vCPUs (AMD EPYC).", "HSE06 single point, 3 runs (spin-polarised, cell with vacuum): from 1.7 min (40 atoms, 6 k-points) to 4.7 min (60 atoms, 9 k-points) on 16 vCPUs (AMD EPYC), summing to 9.9 min.", "Together these used 19 vCPU-hours.", "These runs were for 3 cuts of its faces together."]}}